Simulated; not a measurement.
{"formula": "Ba3LaO4", "space_group": "I4/mmm", "property": "Bader charges", "method": {"name": "r²SCAN, with Bader's analysis of the density", "program": "our DFT code", "known_error": "In our tests on over 100 crystals, our DFT code's and VASP's mean charges of an element differed by 0.01 e in the median, and by about 0.3 e at most, in perchlorates, where our DFT code's match a calculation with all the electrons."}, "notes": ["Sites are numbered by element in the order of the structure's list, and are given only where an element's atoms differ by 0.05 e or more.", "A Bader charge is not an oxidation state: in a salt it's usually smaller, and in an alloy it also counts how the atoms share the space.", "Our own script averages the atoms' charges, and gives any maximum of the density on a bond between two like atoms of a non-metal or metalloid to those atoms.", "Electrons between the atoms, as in an electride, count as an atom's unless the density has a maximum there."], "values": {"mean_charges_e": {"Ba": 1.35, "La": 1.86, "O": -1.48}, "charges_of_unlike_sites_e": {"Ba1": 1.31, "Ba2": 1.37}, "mean_basin_volumes_Å3": {"Ba": 24.8, "La": 21.5, "O": 16.1}}, "structure": {"cell": {"a": 5.418, "c": 10.921}, "sites": [["Ba", "2a", 0, 0, 0], ["Ba", "4d", 0, 0.5, 0.25], ["La", "2b", 0, 0, 0.5], ["O", "4c", 0, 0.5, 0], ["O", "4e", 0, 0, 0.2787]], "relaxed_in": "r²SCAN", "starting_structure": "a calculated one from the Alexandria database"}, "ground_state": {"method": "r²SCAN", "program": "our DFT code", "energy_above_hull_meV_per_atom": 69, "magnetic_order": "none"}, "run_times": {"this_property": ["Our DFT code, r²SCAN single point with Bader charges (8 atoms, 600 k-points): 13 s on 4 vCPUs (AMD EPYC)."]}}